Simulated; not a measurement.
{"formula": "LaPtCuSn2", "space_group": "P2_1/m", "property": "Mössbauer parameters", "of": {"nucleus": "119Sn"}, "method": {"name": "r²SCAN", "program": "dft", "known_error": "In our tests its isomer shifts missed 27 measured ones by 0.12 mm/s on average, and its splittings were typically a quarter off, and too large for tin(II)."}, "notes": ["The parameters are for atoms at rest. Velocities are for the γ ray of 23.87 keV. The splitting has the sign of eQVzz, for the excited level's tabulated quadrupole moment Q of −132 mb (Stone, IAEA, INDC(NDS)-0833, 2021). A site's number counts its element's sites in the structure's order.", "The isomer shift is against CaSnO₃ or SnO₂, from the density at the nucleus by a straight line that is fitted to the measured shifts of 27 sites. How well it ranks similar crystals hasn't been tested.", "Spin–orbit coupling is left out, which can move the gradients at and beside Pt and Sn. In our tests it moved some heavy elements' by next to nothing, and Bi's in Bi₂Se₃ by over half."], "values": {"sites": {"Sn1": {"isomer_shift_mm_per_s": 1.71, "quadrupole_splitting_mm_per_s": -0.3, "Vzz_1e21_V_per_m2": 3.48, "asymmetry": 0.46, "Vzz_axis": "towards a neighbouring Pt"}, "Sn2": {"isomer_shift_mm_per_s": 1.61, "quadrupole_splitting_mm_per_s": 0.89, "Vzz_1e21_V_per_m2": -10.7, "asymmetry": 0.06, "Vzz_axis": "along c"}}, "mean_isomer_shift_mm_per_s": 1.66}, "structure": {"cell": {"a": 4.535, "b": 4.514, "c": 10.821, "beta": 90.84}, "sites": [["La", "2e", 0.2386, 0.25, 0.2407], ["Pt", "2e", 0.2524, 0.25, 0.633], ["Cu", "2e", 0.7888, 0.25, 1.0001], ["Sn", "2e", 0.279, 0.25, 0.8779], ["Sn", "2e", 0.7487, 0.25, 0.5004]], "relaxed_in": "r²SCAN", "starting_structure": "a calculated one from the Open Quantum Materials Database"}, "ground_state": {"method": "r²SCAN", "program": "dft", "energy_above_hull_meV_per_atom": 1, "magnetic_order": "none"}, "notes_on_the_results": {"notes": ["By Löwdin's projections, Sn1's valence shell holds 1.45 s and 3.22 p electrons, of which the p orbital along the axis of Vzz holds 1.02 electrons, and the two across it 1.10 each on average; Sn2's valence shell holds 1.37 s and 2.78 p electrons, of which the p orbital along the axis of Vzz holds 1.05 electrons, and the two across it 0.86 each on average. These counts move charge from anions to cations, so they compare only between sites with like neighbours, and to about 0.03 electron. In our tests an imbalance of under 0.2 electron followed the gradient poorly. In a few test crystals an s electron was worth about +3.6 mm/s of shift, and a p electron −0.4."]}, "run_times": {"this_property": ["r²SCAN single point with electric field gradients, 2 runs (10 atoms): 23 s (800 k-points) and 47 s (1,728 k-points) on 16 vCPUs (AMD EPYC).", "r²SCAN single point (10 atoms, 384 k-points): 19 s on 16 vCPUs (AMD EPYC).", "Together these used 24 vCPU-minutes."]}}